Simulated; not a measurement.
{"formula": "Cs4RbH5", "space_group": "R-3m", "property": "electric field gradients and quadrupole couplings", "method": {"name": "r²SCAN+rVV10", "program": "dft", "known_error": "In our tests on 74 crystals, 83 quadrupole couplings of various elements lay typically 10% from the measured ones, and within 25% four times in five, though small ones can be far off."}, "notes": ["The gradients are for atoms at rest. Vzz is the tensor's principal value of largest size. A coupling is the size of eQVzz/h, for the isotope's tabulated quadrupole moment Q (Stone, IAEA, INDC(NDS)-0833, 2021). A site's number counts its element's sites in the structure's order.", "Our tests had no ²H.", "The remaining notes are on the crystal's structure and ground state.", "The gap in r²SCAN+rVV10 is typically 20 to 30% too narrow, by our tests."], "values": {"sites": {"Cs1": {"Vzz_1e21_V_per_m2": -1.33, "asymmetry": 0.0, "isotope": "133Cs", "quadrupole_coupling_size_MHz": 0.11, "highest_NQR_line_MHz": 0.024}, "Cs2": {"Vzz_1e21_V_per_m2": -1.99, "asymmetry": 0.0, "isotope": "133Cs", "quadrupole_coupling_size_MHz": 0.165, "highest_NQR_line_MHz": 0.035}, "Rb": {"Vzz_1e21_V_per_m2": 2.51, "asymmetry": 0.0, "Vzz_axis": "along c", "isotope": "87Rb", "quadrupole_coupling_size_MHz": 8.1, "highest_NQR_line_MHz": 4.05}, "H1": {"Vzz_1e21_V_per_m2": 0.0}, "H2": {"Vzz_1e21_V_per_m2": 0.0}, "H3": {"Vzz_1e21_V_per_m2": 0.0}}}, "structure": {"cell": {"a": 4.389, "c": 54.07}, "sites": [["Cs", "6c", 0, 0, 0.2006], ["Cs", "6c", 0, 0, 0.3981], ["Rb", "3a", 0, 0, 0], ["H", "3b", 0, 0, 0.5], ["H", "6c", 0, 0, 0.0987], ["H", "6c", 0, 0, 0.303]], "relaxed_in": "r²SCAN+rVV10", "starting_structure": "a calculated one from the Alexandria database"}, "ground_state": {"method": "r²SCAN+rVV10", "program": "dft", "energy_above_hull_meV_per_atom": 8, "magnetic_order": "none"}, "notes_on_the_results": {"notes": ["At H1, H2 and H3, Vzz is under 0.005 in size, and is counted as zero."]}, "run_times": {"this_property": ["r²SCAN+rVV10 single point with electric field gradients (10 atoms, 169 k-points): 31 s on 4 vCPUs (Intel Xeon)."]}}